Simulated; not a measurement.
{"formula": "K5SnSb3", "space_group": "P2_1/c", "property": "refractive index and optical absorption", "method": {"name": "r²SCAN+rVV10 by independent particles, moved to HSE06's gap, without excitons, local fields, phonons or spin–orbit coupling", "program": "dft", "known_error": "In our tests on 54 crystals with direct gaps over 1.2 eV, it missed the refractive index measured below the gap by 3% on average, while Abbe numbers were about a quarter too high, and absorption near the edge was often only half the measured."}, "notes": ["If p, d or f levels of Sb form a band edge, spin–orbit coupling mixes them, which can shrink the spread between polarisations.", "The onsets share the error of HSE06's gap. In our tests on 150 semiconductors to which it gave 1 to 4 eV, HSE06 missed the measured gap by 0.3 eV on average, and was up to about 1 eV too narrow in ionic ones.", "The remaining notes are on the crystal's structure and ground state.", "Without spin–orbit coupling, a narrow gap in r²SCAN+rVV10 of a compound of Sb, Te, Hg or Tl can be too wide as well as too narrow."], "caution": "Some of these results are doubtful; see the notes after them.", "values": {"refractive_index_at_long_wavelengths": 2.78, "electronic_permittivity": 7.73, "refractive_index_at_589_nm": 2.88, "refractive_index_at_589_nm_by_polarisation": {"at 56° from c": 2.6, "along b": 2.64, "at 25° from a": 3.34}, "birefringence_at_long_wavelengths": 0.101, "birefringence_at_589_nm": 0.746, "abbe_number": null, "onset_of_direct_absorption_at_1_per_μm_eV": 1.27, "onset_above_band_gap_eV": 0.11, "onset_of_direct_absorption_at_10_per_μm_eV": 1.63, "direct_absorption_at_589_nm_per_μm": 16, "efficiency_of_an_ideal_solar_cell_0.5_μm_thick_by_direct_absorption_percent": 30.5}, "structure": {"cell": {"a": 9.79, "b": 8.614, "c": 18.785, "beta": 121.28}, "sites": [["K", "4e", 0.0014, 0.1787, 0.4214], ["K", "4e", 0.06, 0.5014, 0.7581], ["K", "4e", 0.2895, 0.003, 0.0897], ["K", "4e", 0.3188, 0.1665, 0.741], ["K", "4e", 0.4088, 0.5158, 0.0767], ["Sn", "4e", 0.3372, 0.6439, 0.4126], ["Sb", "4e", 0.0727, 0.74, 0.9194], ["Sb", "4e", 0.3474, 0.7353, 0.2706], ["Sb", "4e", 0.3554, 0.1923, 0.9346]], "relaxed_in": "r²SCAN+rVV10", "starting_structure": "a measured one from the Crystallography Open Database"}, "ground_state": {"method": "r²SCAN+rVV10", "program": "dft", "energy_above_hull_meV_per_atom": 0, "magnetic_order": "none"}, "notes_on_the_results": {"notes": ["Every transition is moved up by 0.23 eV, which makes the least direct gap 1.15 eV, as in HSE06. That is also its band gap.", "The transition across r²SCAN+rVV10's least direct gap, at Γ, is allowed: its Kane energy 2|p|²/m is 1.46 eV, as a mean over polarisations.", "Some polarisation reaches 1 per μm at 1.18 eV, and at 1.36 eV all of them do, a spread of 0.18 eV. The first polarisation lies along b and the last at 54° from a, 90° apart.", "Up to 8 eV, the mean ε₂, smoothed by 0.1 eV, has peaks of 12 at 3.4 eV and 11 at 4.0 eV.", "Light of 589 nm lies above the direct gap, so the index there is the real part of a complex one, which we haven't tested and which can change fast with the wavelength. The mean index doesn't rise from 656 nm to 486, where it is 3.01 and 2.99, so it has no Abbe number.", "Sunlight (AM1.5G) offers 42.2 mA/cm² above the band gap of 1.15 eV, of which a film 500 nm thick on a mirror, with no reflection at its front, absorbs 38.6. With only the radiative loss of a perfect absorber with that gap, a film's efficiency would be 30.5%.", "Spin–orbit coupling, which is left out, narrows the least direct gap by 0.11 eV, and may move the onsets by as much."]}, "run_times": {"this_property": ["HSE06 single point with band energies (36 atoms, 4 k-points, bands at 8 k-points): 79 s on 32 vCPUs (AMD EPYC).", "r²SCAN+rVV10 single point with independent-particle optics (36 atoms, 24 k-points, 435 bands, k·p interpolation between the k-points): 2.4 min on 16 vCPUs (AMD EPYC).", "r²SCAN+rVV10 single point with independent-particle optics (36 atoms, 24 k-points, 1 k-point for the optics, 61 empty bands): 53 s on 16 vCPUs (AMD EPYC).", "Together these used 94 vCPU-minutes."]}}